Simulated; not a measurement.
{"formula": "Np2Ti2O5S2", "space_group": "I4/mmm", "property": "electric field gradients and quadrupole couplings", "method": {"name": "r²SCAN", "program": "dft", "known_error": "In our tests on 74 crystals, none a known magnet or with a U, 83 quadrupole couplings lay typically 10% from the measured ones, but small ones can be far off, and in four salts with nearly degenerate d orbitals Fe's Mössbauer splittings were mostly 1.6 to 3 times too large."}, "notes": ["The gradients are for atoms at rest. Vzz is the tensor's principal value of largest size. A coupling is the size of eQVzz/h, for the isotope's tabulated quadrupole moment Q (Stone, IAEA, INDC(NDS)-0833, 2021). A site's number counts its element's sites in the structure's order.", "Spin–orbit coupling is left out, which can move the gradients at and beside Np. In our tests it moved some heavy elements' by next to nothing, and Bi's in Bi₂Se₃ by over half.", "The remaining notes are on the crystal's structure and ground state.", "A partly filled 5f shell has several states in r²SCAN, and a calculation can end in one that is up to 0.1 eV per atom above the lowest, with another gap and another ranking of the magnetic orders.", "The ground state's moments on neptunium are the spins alone, without the orbital moments that spin–orbit coupling brings. The real moments on neptunium, and their order, may be quite different, or they may vanish.", "r²SCAN puts the filled 5f levels of neptunium too high and the empty ones too low, so the real gap may be much wider than r²SCAN's, as it was by 1.5 to 2 eV in our tests of three dioxides.", "r²SCAN can choose the wrong magnetic order, or give one to a crystal that really has none."], "caution": "The crystal's structure or ground state is in some doubt; see the notes after the results.", "structure": {"cell": {"a": 3.854, "c": 23.021}, "sites": [["Np", "4e", 0, 0, 0.335], ["Ti", "4e", 0, 0, 0.0781], ["O", "2a", 0, 0, 0], ["O", "8g", 0, 0.5, 0.0975], ["S", "4e", 0, 0, 0.204]], "relaxed_in": "r²SCAN", "starting_structure": "a calculated one from the Alexandria database"}, "values": {"sites": {"Np": {"Vzz_1e21_V_per_m2": null}, "Ti": {"Vzz_1e21_V_per_m2": 2.5, "asymmetry": 0.03, "Vzz_axis": "towards a neighbouring O", "isotope": "49Ti", "quadrupole_coupling_size_MHz": 14.9, "highest_NQR_line_MHz": 3.2}, "O1": {"Vzz_1e21_V_per_m2": 1.67, "asymmetry": 0.05, "isotope": "17O", "quadrupole_coupling_size_MHz": 1.03, "highest_NQR_line_MHz": 0.31}, "O2": {"Vzz_1e21_V_per_m2": 2.67, "asymmetry": 0.12, "isotope": "17O", "quadrupole_coupling_size_MHz": 1.66, "highest_NQR_line_MHz": 0.495}, "S": {"Vzz_1e21_V_per_m2": 0.93, "asymmetry": 0.08, "isotope": "33S", "quadrupole_coupling_size_MHz": 1.56, "highest_NQR_line_MHz": 0.779}}}, "ground_state": {"method": "r²SCAN", "program": "dft", "energy_above_hull_meV_per_atom": 0, "magnetic_order": "ferromagnetic", "kind_of_order_is_decided_in_this_method": false}, "notes_on_the_results": {"notes": ["In 10²¹ V/m², Vzz comes out as +10.5 (asymmetry 0.17) at Np. That isn't given as a value, since the f shell may be partly filled, and this calculation can't be relied on for which of its orbitals are filled.", "The gradients are those of the magnetic state, whose order, uneven filling of the orbitals or slight distortion can give a site a gradient or an asymmetry that the structure's symmetry forbids. Where it makes a site's atoms differ, the largest is given. Vzz runs from +2.57 to +2.67 at O2. An NQR line leaves out the hyperfine field of that order, which would split it.", "The remaining notes are on the crystal's structure and ground state.", "The magnetic order is undecided, since the lowest states are too close to rank with confidence.", "A distortion to a lower symmetry strains the crystal by up to 0.6% and shifts atoms by up to 0.03 Å, which is averaged out in the structure that is given."]}, "run_times": {"this_property": ["r²SCAN single point with electric field gradients, 2 runs (22 atoms, spin-polarised): 2.5 min (720 k-points) and 4.6 min (315 k-points) on 16 vCPUs."]}}